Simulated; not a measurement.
{"formula": "RbHg2FeF8", "space_group": "P-1", "property": "effective masses", "method": {"name": "r²SCAN+U without spin–orbit coupling or phonons, as the bare bands' conductivity masses, averaged over each edge's carriers at 300 K", "program": "The DFT code and BoltzTraP2 26.3.1", "known_error": "We have no test on magnets, whose masses depend strongly on the functional and the U."}, "notes": ["A carrier's mass is the harmonic mean over directions.", "The distance to the next band is the least at one k-point, among the states within 0.1 eV of the edge.", "Spin–orbit coupling on its heavy atoms can change the masses markedly.", "The moments are held in their order, which a real crystal may have lost at 300 K. Another order, even of nearly the same energy, can halve or double a heavy mass.", "Values are capped at 50 mₑ. A heavier mass is only rough, and the interpolation's noise can make it far too light.", "These masses can depend strongly on the U, and with the same U two codes differed by a quarter in one of our tests. Real carriers in such a crystal may hop as small polarons, which are left out.", "The remaining notes are on the crystal's structure and ground state.", "In our tests on five chlorides and bromides, the gap in r²SCAN with a U was up to 1.5 eV too narrow. We have tested no fluoride, whose gap may be several eV too narrow.", "r²SCAN+U can choose the wrong magnetic order, or give one to a crystal that really has none."], "caution": "The crystal's structure or ground state is in some doubt; see the notes after the results.", "values": {"electron_mass_mₑ": 0.74, "electron_masses_by_direction_mₑ": {"at 5° from [1−1−1]": 0.57, "at 20° from [110]": 0.85, "at 15° from [101]": 0.87}, "electron_density_of_states_mass_mₑ": 0.73, "effective_density_of_conduction_states_at_300_K_per_cm3": 1.6e+19, "distance_to_the_next_conduction_band_of_its_spin_eV": 0.44, "hole_mass_mₑ": 2.4, "hole_masses_by_direction_mₑ": {"at 19° from [11−1]": 1.0, "at 15° from [111]": 3.8, "at 14° from [1−10]": "over 50"}, "hole_density_of_states_mass_mₑ": 4.8, "effective_density_of_valence_states_at_300_K_per_cm3": 2.7e+20, "distance_to_the_next_valence_band_of_its_spin_eV": 0.34}, "structure": {"cell": {"a": 4.992, "b": 5.359, "c": 7.564, "alpha": 103.38, "beta": 83.29, "gamma": 93.92}, "sites": [["Rb", "1a", 0, 0, 0], ["Hg", "2i", 0.4442, 0.5465, 0.2536], ["Fe", "1b", 0, 0, 0.5], ["F", "2i", 0.1014, 0.2641, 0.7087], ["F", "2i", 0.2055, 0.1725, 0.3334], ["F", "2i", 0.3068, 0.783, 0.506], ["F", "2i", 0.5499, 0.2703, 1.0156]], "relaxed_in": "r²SCAN+U (U = 2.5 eV on Fe)", "starting_structure": "a calculated one from the Alexandria database"}, "ground_state": {"method": "r²SCAN+U", "program": "dft", "energy_above_hull_meV_per_atom": 72, "magnetic_order": "antiferromagnetic"}, "notes_on_the_results": {"notes": ["Holes: 1.03 mₑ at 19° from [11−1], 3.77 at 15° from [111] and 490 at 14° from [1−10], with a harmonic mean of 2.43. Their density-of-states mass, with all bands and valleys, is 4.82 mₑ. At the edge's own wavevector, the next band of its spin lies 0.61 eV lower. Among the states within 0.1 eV of the edge, that vertical distance falls to about 0.34 eV.", "The magnetic cell is twice as large as the crystal's primitive cell. That folds the bands, so the next band can be the same one, brought from another wavevector.", "The remaining notes are on the crystal's structure and ground state.", "The crystal's relaxation moved far from the starting structure."]}, "run_times": {"this_property": ["r²SCAN+U single point with band energies, 5 runs (24 atoms, 120 k-points, spin-polarised): from 87 s (bands at 74 k-points) to 4.3 min (bands at 262 k-points) on 16 vCPUs (Intel Xeon), summing to 14 min.", "BoltzTraP2, band interpolation and Boltzmann transport (24 atoms, 8 bands, 598 irreducible k-points): 6 s on 4 vCPUs (Intel Xeon).", "Together these used 3.6 vCPU-hours."]}}